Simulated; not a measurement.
{"formula": "Hf4TiN4", "space_group": "I4/m", "property": "electric field gradients and quadrupole couplings", "method": {"name": "r²SCAN", "program": "dft", "known_error": "In our tests on 74 crystals, none a known magnet or with a U, 83 quadrupole couplings lay typically 10% from the measured ones, but small ones can be far off, and in four salts with nearly degenerate d orbitals Fe's Mössbauer splittings were mostly 1.6 to 3 times too large."}, "notes": ["The gradients are for atoms at rest. Vzz is the tensor's principal value of largest size. A coupling is the size of eQVzz/h, for the isotope's tabulated quadrupole moment Q (Stone, IAEA, INDC(NDS)-0833, 2021).", "Spin–orbit coupling is left out, which can move the gradients at and beside Hf. In our tests it moved some heavy elements' by next to nothing, and Bi's in Bi₂Se₃ by over half.", "The gradients are those of the magnetic state, whose order, uneven filling of the orbitals or slight distortion can give a site a gradient or an asymmetry that the structure's symmetry forbids. Where it makes a site's atoms differ, the largest is given. An NQR line leaves out the hyperfine field of that order, which would split it."], "caution": "Some of these results are doubtful; see the notes after them.", "structure": {"cell": {"a": 7.014, "c": 4.55}, "sites": [["Hf", "8h", 0.1961, 0.3943, 0], ["Ti", "2a", 0, 0, 0], ["N", "8h", 0.0979, 0.7018, 0]], "relaxed_in": "r²SCAN", "starting_structure": "a calculated one from the Alexandria database"}, "values": {"sites": {"Hf": {"Vzz_1e21_V_per_m2": -6.15, "asymmetry": 0.64, "isotope": "177Hf", "quadrupole_coupling_size_MHz": 501, "highest_NQR_line_MHz": 103}, "Ti": {"Vzz_1e21_V_per_m2": 0.47, "asymmetry": 0.0, "isotope": "49Ti", "quadrupole_coupling_size_MHz": 2.79, "highest_NQR_line_MHz": 0.598}, "N": {"Vzz_1e21_V_per_m2": -0.59, "asymmetry": 0.25, "Vzz_axis": "at right angles to c", "isotope": "14N", "quadrupole_coupling_size_MHz": 0.29, "highest_NQR_line_MHz": 0.236}}}, "ground_state": {"method": "r²SCAN", "program": "dft", "energy_above_hull_meV_per_atom": 53, "magnetic_order": "ferromagnetic", "kind_of_order_is_decided_in_this_method": false}, "notes_on_the_results": {"notes": ["By Löwdin's projections, N's p orbital along the axis of Vzz holds 1.42 electrons, and the two across it 1.41 each on average. These counts move charge from anions to cations, so they compare only between sites with like neighbours, and to about 0.03 electron. In our tests an imbalance of under 0.2 electron followed the gradient poorly.", "At Hf and Ti, a coarser mesh of k-points may change the gradient by up to a quarter, or by 0.04 × 10²¹ V/m² where it is small.", "The remaining notes are on the crystal's structure and ground state.", "The magnetic order is undecided, since the lowest states are too close to rank with confidence. DFT often gives a metal weak moments that the real one lacks, so this one's may not be real."]}, "run_times": {"this_property": ["r²SCAN single point with electric field gradients, 2 runs (9 atoms, spin-polarised): 60 s (2,048 k-points) and 94 s (4,000 k-points) on 16 vCPUs (AMD EPYC).", "r²SCAN single point (9 atoms, 768 k-points, spin-polarised): 37 s on 16 vCPUs (AMD EPYC).", "Together these used 51 vCPU-minutes."]}}